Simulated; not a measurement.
{"formula": "CaMn(BO3)2", "space_group": "R-3", "property": "surface energy and band edges", "of": {"face": "(0 1 -1 2)", "termination": "half a plane of O, with B at 1.16 Å, O at 1.29 Å, half a plane of O at 2.09 Å and CaMn at 2.85 Å beneath it as cut"}, "method": {"name": "r²SCAN+U (U = 1.7 eV on Mn) on a slab, with HSE06 for the band edges that are marked so", "program": "dft", "known_error": "Magnets with a gap are untested, and on ten faces of other crystals ionisation energies were on average 0.8 eV too low in r²SCAN and 0.4 eV off in HSE06, and up to 1.7 and 1.1 too low. No slab in those tests had a U."}, "notes": ["The slab was started in the crystal's magnetic order, and no other was tried at the face.", "The band edges are the crystal's own, and leave out the face's states in the gap.", "The moments are sizes, for each element's outermost atoms, however deep those lie. Each is within a sphere whose radius is about 0.4 of its atom's shortest bond, so a change in that bond at the face changes the value by that alone.", "The cut isn't flat, but goes round some atoms.", "The cut breaks 14.4 Ca–O (2.37 Å) and 7.2 Mn–O (1.90 Å) bonds per nm², for the two new faces together.", "With a U, the d or f electrons at a face may have several states, and no other was sought.", "The slab is bare and stoichiometric. A learned potential (PET-OMat) chose its cut and starting positions, from which r²SCAN+U relaxed it, with its middle held. A reconstruction may have been missed.", "The remaining notes are on the crystal's structure and ground state.", "In our tests on oxides, the gap in r²SCAN with a U missed measured ones by 0.5 eV on average, and was about as often too wide as too narrow.", "r²SCAN+U can choose the wrong magnetic order, or give one to a crystal that really has none."], "caution": "Some of these results are doubtful; see the notes after them.", "structure": {"cell": {"a": 4.718, "c": 15.636}, "sites": [["Ca", "3a", 0, 0, 0], ["Mn", "3b", 0, 0, 0.5], ["B", "6c", 0, 0, 0.2333], ["O", "18f", 0.0226, 0.4005, 0.9044]], "relaxed_in": "r²SCAN+U (U = 1.7 eV on Mn)", "starting_structure": "a calculated one from the Open Quantum Materials Database", "slab": {"atoms": 100, "thickness_A": 18.1, "surface_cell": {"a": 4.72, "b": 11.76, "gamma": 90.0}}}, "values": {"surface_energy_J_per_m2": 0.94, "ionisation_energy_eV": 7.8, "electron_affinity_eV": 5.2, "ionisation_energy_hse06_eV": 8.63, "electron_affinity_hse06_eV": 4.85, "gap_at_face_eV": 2.12, "filled_surface_states_above_valence_top_eV": 0.15, "empty_surface_states_below_conduction_bottom_eV": 0.33, "tensile_surface_stress_averaged_over_directions_N_per_m": 0.9, "outer_atoms_move_out_from_slab_middle_A": {"O": -1.82}, "moment_within_spheres_of_topmost_atoms_μB": {"Mn": 2.71}, "their_moment_within_spheres_in_the_crystal_μB": {"Mn": 2.66}}, "ground_state": {"method": "r²SCAN+U", "program": "dft", "energy_above_hull_meV_per_atom": 11, "magnetic_order": "antiferromagnetic"}, "notes_on_the_results": {"notes": ["Relaxing moves O atoms by up to 2.1 Å, so the values are of a face that has rearranged, and may no longer end as it was cut."]}, "run_times": {"this_property": ["The learned potential PET-OMat, first guess at the structure, which DFT may not use (20 atoms): 16 s on 4 vCPUs (AMD EPYC).", "The learned potential PET-OMat, screening and relaxations of candidate slabs, 4 runs: from 2.0 min (at most 96 atoms, 1 face) to 18 min (at most 200 atoms, 8 faces) on 16 vCPUs, summing to 26 min.", "r²SCAN+U relaxation in a fixed cell, 6 runs (8 k-points, spin-polarised, cell with vacuum): from 64 s (60 atoms, 7 steps) to 2.9 min (120 atoms, 7 steps) on 16 vCPUs, summing to 11 min.", "r²SCAN+U single point, 10 runs (spin-polarised): from 17 s (20 atoms, 90 k-points) to 1.8 min (120 atoms, 10 k-points, cell with vacuum) on 16 vCPUs (AMD EPYC), summing to 7.7 min.", "r²SCAN+U single point, 2 runs (20 atoms, 70 k-points, spin-polarised): 21 to 22 s each on 4 vCPUs (AMD EPYC).", "r²SCAN+U single point with band energies, 3 runs (10 k-points, bands at 22 k-points, spin-polarised, cell with vacuum): from 1.7 min (100 atoms) to 4.0 min (120 atoms) on 16 vCPUs (AMD EPYC), summing to 8.5 min.", "r²SCAN+U single point with band energies (20 atoms, 49 k-points, bands at 1 k-point, spin-polarised): 8 s on 4 vCPUs (AMD EPYC).", "HSE06 single point with band energies (20 atoms, 49 k-points, bands at 3 k-points, spin-polarised): 39 s on 16 vCPUs (AMD EPYC).", "HSE06 single point, 3 runs (spin-polarised, cell with vacuum): from 3.0 min (80 atoms, 3 k-points) to 3.6 min (60 atoms, 6 k-points) on 16 vCPUs (AMD EPYC), summing to 10 min.", "Together these used 17 vCPU-hours.", "These runs were for 3 cuts of its faces together."]}}